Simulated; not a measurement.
{"formula": "Sc4Pd3Ag", "space_group": "P4/mmm", "property": "optical response and colour of a metal", "method": {"name": "r²SCAN", "program": "dft", "known_error": "In our tests on 21 metals, its reflectance near 633 nm missed the measured one by 4 percentage points in the median, but by 19 to 28 in copper, TiN and AuAl₂, and in an earlier test by 38 in VN."}, "notes": ["The spectrum is that of independent particles, without local fields or spin–orbit coupling. The free electrons' damping isn't calculated, but taken as 0.1 eV. The transitions between bands are smeared by 0.1 eV, and their lifetimes, which would smooth peaks and dips, are left out.", "A reflectance is a flat surface's at normal incidence, and the colour is that of its mirror reflection in daylight. They and ε are means over polarisations. The film is free-standing and has that mean ε, and the sunlight is AM1.5G. The sphere is far smaller than the wavelength, and a value for a range is a mean over photon energy. The dip is the lowest clear local minimum from 390 to 750 nm, and its place is only rough.", "The lowest plasmon is taken as the first energy at which ε₁ rises through zero with an ε₂ under 2, or under 5 if that zero is sharp. The strongest peak of energy loss can lie far higher. Over 8 eV ε₁ often grazes zero, so the plasmon can be many eV wide, and another zero could have counted. Its energy hasn't been tested against measurement."], "caution": "The crystal's structure or ground state is in some doubt; see the notes after the results.", "values": {"unscreened_plasma_energy_of_free_electrons_eV": 6.03, "polarisation_of_plasmon_and_onset": "none, as they are those of the mean ε", "lowest_plasmon_eV": 10.74, "interband_onset_eV": null, "reflectance_percent": {"450 nm": 22, "550 nm": 39, "633 nm": 58, "650 nm": 60}, "permittivity_at_633_nm": {"ε1": -4.9, "ε2": 5.5}, "dip_in_reflectance": {"wavelength_nm": 480, "reflectance_percent": 20}, "interband_ε2": {"0.5 eV": 16, "0.75 eV": 8.5, "1 eV": 12, "1.25 eV": 8.8, "1.5 eV": 6.8, "2 eV": 4.9, "3 eV": 6.0, "5 eV": 13}, "plasmonic_quality_−ε1/ε2_at_633_nm": 0.88, "colour_CIELAB": {"L*": 70, "a*": 11, "b*": 26, "C*": 28}, "sunlight_absorbed_by_an_opaque_piece_percent": 38, "daylight_through_a_10_nm_film_percent": 61, "width_of_hyperbolic_range_eV": 0.0, "absorption_of_a_small_sphere_in_water_um2_per_um3": {"400 to 700 nm": 30, "700 to 1350 nm": 7.2}, "mean_interband_ε2_from_800_to_2500_nm": 9.6}, "structure": {"cell": {"a": 4.707, "c": 6.626}, "sites": [["Sc", "4i", 0, 0.5, 0.2452], ["Pd", "1a", 0, 0, 0], ["Pd", "1b", 0, 0, 0.5], ["Pd", "1c", 0.5, 0.5, 0], ["Ag", "1d", 0.5, 0.5, 0.5]], "relaxed_in": "r²SCAN", "starting_structure": "a calculated one from the Alexandria database"}, "ground_state": {"method": "r²SCAN", "program": "dft", "energy_above_hull_meV_per_atom": 8, "magnetic_order": "none"}, "notes_on_the_results": {"notes": ["The mean ε₁ first rises through zero at 2.44 eV, but with an ε₂ of 3.9 that is too damped to count as a plasmon. With such a loss a zero counts only if its width is under a fifth of its energy, and this one's width is 0.67 eV. The lowest zero that is sharp, or has little loss, is the plasmon at 10.74 eV.", "Up to 8 eV, the mean ε₂ of the transitions between bands has local peaks of 12 at 1.0 eV and 13 at 4.6 eV. It is already over 1 at 0.3 eV, the lowest energy that is looked at, so no onset is given. A clear window, in which it stays under 1 just above the plasmon, is looked for only where the plasmon lies under 5 eV.", "Between 0.5 and 5 eV, a small sphere of it in water absorbs with its most prominent peak at 2.14 eV, where its cross-section for each volume is 45 μm² per μm³ and ε is −3.0 + 5.0i for the polarisation that absorbs most. The sphere's plasmon needs ε₁ near −3.5 and a small ε₂.", "From 4.89 eV to 5.00 eV, ε₁ is negative for one polarisation and positive for another. But to count as hyperbolic it has to be larger in size than ε₂ in both, and no such range is 0.05 eV wide. Within that stretch it comes nearest at 4.96 eV, where ε is −0.93 + 13i across c and 0.93 + 13i along c.", "The remaining notes are on the crystal's structure and ground state.", "Another structure of this formula, one built by analogy with a form of Pd₃AgCd₄, in space group P4/mmm too but with its atoms arranged differently, lies 8 meV per atom below the crystal."]}, "run_times": {"this_property": ["r²SCAN single point with independent-particle optics (8 atoms, 392 k-points, 196-point k-mesh for the optics, 140 bands, k·p interpolation between the k-points): 77 s on 4 vCPUs (AMD EPYC)."]}}